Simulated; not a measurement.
{"series": "Permittivity and gap: rutile TiO₂, as a (hkl) film strained 25% of the way to the lattice of RuO₂", "what_changes": "the film's plane", "about": "These values are gathered from the members' own records, and the series may have further members that aren't given here. A pair of members is compared in the methods that have both. The methods disagree on it if two put it in opposite orders, each by more than any stated margin, and it's otherwise too close to tell if one is within that margin. Signs are counted likewise. A percentage is null where the mean size is within the margin. Agreement between methods doesn't show that they're right.", "quantities": [{"quantity": "1000 over the static permittivity normal to the film", "methods_and_checks": ["DFT in VASP at 0 K, in small ordered cells, from structures that the learned potential PET-MAD proposed. Each functional has its own relaxations. A ferroelectric cell's permittivity is that of one frozen domain. So a dopant or strain that makes it more polar can lower it here, and yet raise it at room temperature, by bringing the Curie point nearer. No such permittivity has a check against measurements. Of the checks against measurements that bear on such cells, r²SCAN+rVV10 passed 1 and missed 3, as the members' records say. Undoped rutile TiO₂ is much too soft here. Its permittivity in r²SCAN+rVV10 is about 270 along a and 440 along c, against a measured 90 and 167 at room temperature, and 115 and 251 at 4 K (Samara and Peercy). So it probably turns polar too readily with strain or dopants. In PBEsol even the stress-free crystal distorts, by its vibration at (½, ½, ¼), which the real one doesn't."], "members": [{"note": "Its own record lists a doubt.", "r²SCAN+rVV10": 2.8, "PBEsol": 1.2, "LDA": 3.6}, {"note": "By formal charges, its ions' shifts give a polarisation in µC/cm² of 0 in r²SCAN+rVV10, 13.8 in PBEsol and 0 in the LDA. Its own record lists a doubt.", "r²SCAN+rVV10": 2.5, "PBEsol": 3.2, "LDA": 3.9}, {"note": "Its own record lists a doubt.", "r²SCAN+rVV10": 2.8, "PBEsol": 1.1, "LDA": 3.6}, {"note": "By formal charges, its ions' shifts give a polarisation in µC/cm² of 0 in r²SCAN+rVV10, 12.6 in PBEsol and 0 in the LDA. Its own record lists a doubt.", "PBEsol": 2.5, "LDA": 3.6}, {"note": "Its own record lists a doubt.", "r²SCAN+rVV10": 3.0, "PBEsol": 2.2, "LDA": 3.4}]}, {"quantity": "1000 over the mean static permittivity", "methods_and_checks": ["DFT in VASP at 0 K, in small ordered cells, from structures that the learned potential PET-MAD proposed. Each functional has its own relaxations. A ferroelectric cell's permittivity is that of one frozen domain. So a dopant or strain that makes it more polar can lower it here, and yet raise it at room temperature, by bringing the Curie point nearer. No such permittivity has a check against measurements. Of the checks against measurements that bear on such cells, r²SCAN+rVV10 passed 1 and missed 3, as the members' records say. Undoped rutile TiO₂ is much too soft here. Its permittivity in r²SCAN+rVV10 is about 270 along a and 440 along c, against a measured 90 and 167 at room temperature, and 115 and 251 at 4 K (Samara and Peercy). So it probably turns polar too readily with strain or dopants. In PBEsol even the stress-free crystal distorts, by its vibration at (½, ½, ¼), which the real one doesn't."], "members": [{"note": "Its own record lists a doubt.", "r²SCAN+rVV10": 3.8, "PBEsol": 2.1, "LDA": 4.9}, {"note": "By formal charges, its ions' shifts give a polarisation in µC/cm² of 0 in r²SCAN+rVV10, 13.8 in PBEsol and 0 in the LDA. Its own record lists a doubt.", "r²SCAN+rVV10": 1.4, "PBEsol": 2.8, "LDA": 2.5}, {"note": "Its own record lists a doubt.", "r²SCAN+rVV10": 3.5, "PBEsol": 1.7, "LDA": 4.5}, {"note": "By formal charges, its ions' shifts give a polarisation in µC/cm² of 0 in r²SCAN+rVV10, 12.6 in PBEsol and 0 in the LDA. Its own record lists a doubt.", "PBEsol": 2.5, "LDA": 2.7}, {"note": "Its own record lists a doubt.", "r²SCAN+rVV10": 3.5, "PBEsol": 2.8, "LDA": 4.0}]}, {"quantity": "the permittivity between fields of ±1 MV/cm normal to the film", "methods_and_checks": ["DFT in VASP at 0 K, in small ordered cells, from structures that the learned potential PET-MAD proposed. Each functional has its own relaxations. Of the checks against measurements that bear on such cells, r²SCAN+rVV10 passed none and missed 1, as the members' records say."], "members": [{"note": "Its own record lists a doubt.", "r²SCAN+rVV10": 277.0, "PBEsol": 370.0, "LDA": 241.0}, {"note": "Its own record lists a doubt.", "r²SCAN+rVV10": 258.0, "PBEsol": 314.0, "LDA": 208.0}, {"note": "Its own record lists a doubt.", "r²SCAN+rVV10": 265.0, "PBEsol": 352.0, "LDA": 231.0}, {"note": "Its own record lists a doubt.", "r²SCAN+rVV10": 231.0, "PBEsol": 276.0, "LDA": 197.0}, {"note": "Its own record lists a doubt.", "r²SCAN+rVV10": 262.0, "PBEsol": 338.0, "LDA": 227.0}]}, {"quantity": "the gap, in eV", "methods_and_checks": ["DFT in VASP at 0 K, in small ordered cells, from structures that the learned potential PET-MAD proposed. Each functional has its own relaxations, but for the hybrids and any G₀W₀, which are on the r²SCAN+rVV10 structures. Of the checks against measurements that bear on such cells, HSE06 passed 1 and missed none, as the members' records say."], "members": [{"note": "Its own record lists a doubt.", "r²SCAN+rVV10": 2.21, "PBEsol": 1.85, "LDA": 1.84, "HSE06": 3.41, "dielectric-dependent hybrid": 3.0}, {"note": "Its own record lists a doubt.", "r²SCAN+rVV10": 2.18, "PBEsol": 1.9, "LDA": 1.81, "HSE06": 3.38, "dielectric-dependent hybrid": 2.96}, {"note": "Its own record lists a doubt.", "r²SCAN+rVV10": 2.21, "PBEsol": 1.86, "LDA": 1.84, "HSE06": 3.41, "dielectric-dependent hybrid": 3.01}, {"note": "Its own record lists a doubt.", "r²SCAN+rVV10": 2.18, "PBEsol": 1.9, "LDA": 1.81, "HSE06": 3.39, "dielectric-dependent hybrid": 2.96}, {"note": "Its own record lists a doubt.", "r²SCAN+rVV10": 2.21, "PBEsol": 1.87, "LDA": 1.84, "HSE06": 3.41, "dielectric-dependent hybrid": 3.01}]}]}